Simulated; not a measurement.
{"formula": "SbH", "space_group": "C2/m", "property": "refractive index and optical absorption", "method": {"name": "r²SCAN+rVV10 by independent particles, moved to HSE06's gap, without excitons, local fields, phonons or spin–orbit coupling", "program": "dft", "known_error": "In our tests on 54 crystals with direct gaps over 1.2 eV, it missed the refractive index measured below the gap by 3% on average, while Abbe numbers were about a quarter too high, and absorption near the edge was often only half the measured."}, "notes": ["Local fields would lower the index and the absorption most for light polarised perpendicular to its layers. In our tests on four layered semiconductors, that index less the one within the layers was 0.2 to 0.6 too high, so a large birefringence may be half the real one, and a small one many times too small or of the wrong sign. If p, d or f levels of Sb form a band edge, spin–orbit coupling mixes them, which can shrink the spread between polarisations.", "The onsets share the error of HSE06's gap. In our tests on 150 semiconductors to which it gave 1 to 4 eV, HSE06 missed the measured gap by 0.3 eV on average, and was up to about 1 eV too narrow in ionic ones.", "Coordinates of k are in the reciprocal axes of the conventional cell.", "The remaining notes are on the crystal's structure and ground state.", "The gap in r²SCAN+rVV10 is typically 20 to 30% too narrow, by our tests.", "With spin–orbit coupling a gap in r²SCAN+rVV10 is usually too narrow, so it needn't be nearer the real one than the gap without."], "caution": "Some of these results are doubtful; see the notes after them.", "structure": {"cell": {"a": 7.058, "b": 4.076, "c": 7.769, "beta": 106.09}, "sites": [["Sb", "4i", 0.1999, 0, 0.1085], ["H", "4i", 0.0359, 0, 0.4726]], "relaxed_in": "r²SCAN+rVV10", "starting_structure": "a calculated one from the Alexandria database"}, "values": {"refractive_index_at_long_wavelengths": 2.78, "electronic_permittivity": 7.74, "refractive_index_at_589_nm": 3.38, "refractive_index_at_589_nm_by_polarisation": {"perpendicular to the ab plane": 2.43, "along b": 3.75, "along a": 3.79}, "birefringence_at_long_wavelengths": 0.763, "birefringence_at_589_nm": 1.353, "abbe_number": null, "onset_of_direct_absorption_at_1_per_μm_eV": 2.36, "onset_above_band_gap_eV": 0.62, "onset_of_direct_absorption_at_10_per_μm_eV": 2.46, "direct_absorption_at_589_nm_per_μm": 0, "efficiency_of_an_ideal_solar_cell_0.5_μm_thick_by_direct_absorption_percent": 10.4}, "ground_state": {"method": "r²SCAN+rVV10", "program": "dft", "energy_above_hull_meV_per_atom": 72, "magnetic_order": "none"}, "notes_on_the_results": {"notes": ["Every transition is moved up by 0.27 eV, which makes the least direct gap 2.36 eV, as in HSE06. The band gap in HSE06 is 1.75 eV, and without phonons nothing is absorbed between the two.", "The transition across r²SCAN+rVV10's least direct gap, at a point near k = (0.52, 0, 0.27), is allowed: its Kane energy 2|p|²/m is 1.37 eV, as a mean over polarisations.", "Some polarisation reaches 1 per μm at 2.36 eV, and at 2.45 eV all of them do, a spread of 0.10 eV. The first polarisation lies at 11° from a and the last perpendicular to the ab plane, 80° apart.", "Up to 9 eV, the mean ε₂, smoothed by 0.1 eV, has peaks of 18 at 3.1 eV, 17 at 3.6 eV and 9.9 at 5.7 eV.", "The mean index rises by 0.8011 from 656 to 486 nm, for an Abbe number of 3.0, which doesn't count, since the crystal absorbs at or near those wavelengths.", "Sunlight (AM1.5G) offers 21.1 mA/cm² above the band gap of 1.75 eV, of which a film 500 nm thick on a mirror, with no reflection at its front, absorbs 8.0 by direct transitions. With only the radiative loss of a perfect absorber with that gap, a film's efficiency would be 10.4%. With so indirect a gap a real film also absorbs with a phonon's help, as silicon does, and could be far more efficient.", "Spin–orbit coupling, which is left out, narrows the least direct gap by 0.39 eV, and may move the onsets by as much. The absorption at 589 nm could then be much stronger. A solar cell's efficiency could be far from this one."]}, "run_times": {"this_property": ["HSE06 single point with band energies (4 atoms, 144 k-points, bands at 8 k-points): 5 s on 16 vCPUs (AMD EPYC).", "r²SCAN+rVV10 single point with independent-particle optics (4 atoms, 192 k-points, 48-point k-mesh for the optics, 36 bands, k·p interpolation between the k-points): 29 s on 4 vCPUs (Intel Xeon).", "r²SCAN+rVV10 single point with independent-particle optics (4 atoms, 192 k-points, 1 k-point for the optics, 8 empty bands): 13 s on 4 vCPUs (Intel Xeon).", "Together these used 4.1 vCPU-minutes."]}}